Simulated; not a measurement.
{"formula": "CuSnVS4", "space_group": "Imma", "property": "Mössbauer parameters", "of": {"nucleus": "119Sn"}, "method": {"name": "r²SCAN", "program": "dft", "known_error": "In our tests its isomer shifts missed 27 measured ones by 0.12 mm/s on average, and its splittings were typically a quarter off, and too large for tin(II)."}, "notes": ["The parameters are for atoms at rest. Velocities are for the γ ray of 23.87 keV. The splitting has the sign of eQVzz, for the excited level's tabulated quadrupole moment Q of −132 mb (Stone, IAEA, INDC(NDS)-0833, 2021).", "The hyperfine field rests on the calculated magnetic order, leaves out its orbital and dipolar parts, and isn't given as a value. At Sb in Pd₂MnSb it was 15% too large (Phys. Rev. C 13, OSTI 7362589).", "The isomer shift is against CaSnO₃ or SnO₂, from the density at the nucleus by a straight line that is fitted to the measured shifts of 27 sites. How well it ranks similar crystals hasn't been tested.", "Spin–orbit coupling is left out, which can move the gradients at and beside Sn. In our tests it moved some heavy elements' by next to nothing, and Bi's in Bi₂Se₃ by over half.", "The gradients are those of the magnetic state, whose order, uneven filling of the orbitals or slight distortion can give a site a gradient or an asymmetry that the structure's symmetry forbids.", "The remaining notes are on the crystal's structure and ground state.", "r²SCAN can give a metal moments that are too large, or that the real one lacks, and can choose the wrong order."], "caution": "The crystal's structure or ground state is in some doubt; see the notes after the results.", "values": {"sites": {"Sn": {"isomer_shift_mm_per_s": 1.44, "quadrupole_splitting_mm_per_s": 0.11, "Vzz_1e21_V_per_m2": -1.26, "asymmetry": 0.27, "Vzz_axis": "at 47° to its shortest bond (to S)", "contact_hyperfine_field_T": null}}}, "structure": {"cell": {"a": 7.023, "b": 7.316, "c": 10.385}, "sites": [["Cu", "4e", 0, 0.25, 0.6328], ["Sn", "4a", 0, 0, 0], ["V", "4c", 0.25, 0.25, 0.25], ["S", "8h", 0, 0.0153, 0.2469], ["S", "8i", 0.2461, 0.25, 0.4874]], "relaxed_in": "r²SCAN", "starting_structure": "a calculated one from the Materials Project"}, "ground_state": {"method": "r²SCAN", "program": "dft", "energy_above_hull_meV_per_atom": 0, "magnetic_order": "antiferromagnetic"}, "notes_on_the_results": {"notes": ["At Sn the calculation gives a contact hyperfine field of zero.", "By Löwdin's projections, Sn's valence shell holds 1.24 s and 1.96 p electrons, of which the p orbital along the axis of Vzz holds 0.66 electrons, and the two across it 0.65 each on average. These counts move charge from anions to cations, so they compare only between sites with like neighbours, and to about 0.03 electron. In our tests an imbalance of under 0.2 electron followed the gradient poorly. In a few test crystals an s electron was worth about +3.6 mm/s of shift, and a p electron −0.4.", "The remaining notes are on the crystal's structure and ground state.", "The ground state's bands, in r²SCAN, touch or overlap only slightly, and that functional can close a real gap."]}, "run_times": {"this_property": ["r²SCAN single point with electric field gradients, 2 runs (28 atoms, spin-polarised): 49 s (96 k-points) and 79 s (200 k-points) on 16 vCPUs (AMD EPYC).", "r²SCAN single point (28 atoms, 180 k-points, spin-polarised): 83 s on 16 vCPUs (AMD EPYC).", "Together these used 56 vCPU-minutes."]}}